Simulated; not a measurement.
{"formula": "Ga2TeSeS", "space_group": "Cc", "property": "relaxed structure and formation energy", "method": {"name": "r²SCAN+rVV10", "program": "dft"}, "notes": ["A learned potential took the relaxation's first steps, and DFT finished it. No distortion of lower symmetry was looked for, except any that an order of spins or orbitals brings, so the crystal may be unstable against one.", "The values with spin–orbit coupling rest on a further run, with no atom moved. All the others leave it out.", "The hull is built from a list of measured and predicted phases of these elements, in the same method. Most of those were relaxed by a learned potential and then loosely by DFT, which in a few left the potential's cell as it was.", "A label such as Ga1 counts that element's sites, in the structure's order.", "Our list of phases has no other structure of this formula, so none was compared.", "The gap in r²SCAN+rVV10 is typically 20 to 30% too narrow, by our tests."], "structure": {"cell": {"a": 12.01, "b": 6.633, "c": 7.419, "beta": 119.69}, "sites": [["Ga", "4a", 0, 0.0763, 0], ["Ga", "4a", 0.1477, 0.413, 0.4764], ["Te", "4a", 0.3552, 0.3641, 0.0977], ["Se", "4a", 0.1977, 0.0878, 0.6147], ["S", "4a", 0.031, 0.4132, 0.111]], "relaxed_in": "r²SCAN+rVV10", "before_relaxation": {"source": "a calculated one from the Open Quantum Materials Database", "space_group": "Cc", "cell": {"a": 12.116, "b": 6.701, "c": 7.501, "beta": 119.77}, "sites": [["Ga", "4a", 0, 0.0779, 0], ["Ga", "4a", 0.1473, 0.4126, 0.4789], ["Te", "4a", 0.3545, 0.3615, 0.096], ["Se", "4a", 0.1993, 0.0858, 0.6163], ["S", "4a", 0.0286, 0.4151, 0.112]]}}, "values": {"formation_energy_eV_per_atom": -0.592, "energy_above_hull_meV_per_atom": 52, "cohesive_energy_eV_per_atom": 3.46, "band_gap_eV": 1.45, "gap_is_direct": true, "least_direct_gap_eV": 1.45, "density_g_per_cm3": 4.89, "volume_Å3_per_atom": 25.67, "magnetic_order": "none", "formation_energy_with_spin_orbit_eV_per_atom": -0.589, "band_gap_with_spin_orbit_eV": 1.38, "least_direct_gap_with_spin_orbit_eV": 1.38, "dimensions_of_bonding": 3, "is_polar": true, "nearest_neighbours_Å": {"Ga–Se": 2.34, "Ga–S": 2.35, "Ga–Te": 2.6}, "neighbours": {"Ga1": "1 S at 2.35 Å, 1 Se at 2.35 Å and 2 Te at 2.60 and 2.64 Å [GaSSeTe₂ tetrahedron, angles 99 to 117°]", "Ga2": "1 Se at 2.34 Å, 2 S at 2.36 and 2.38 Å and 1 Te at 2.64 Å [GaSeS₂Te tetrahedron, angles 104 to 113°]", "Te": "3 Ga (1 at 2.60 and 2 at 2.64 Å)", "Se": "2 Ga at 2.34 and 2.35 Å (106° apart)", "S": "3 Ga (1 at 2.35, 1 at 2.36 and 1 at 2.38 Å)"}, "shortest_distances_of_other_pairs_Å": {"Ga–Ga": 3.74}, "lowest_mixture_of_other_formulas": [{"formula": "Ga2TeS2", "space_group": "I4_1md", "share_of_atoms": 0.5, "formation_energy_eV_per_atom": -0.69, "structure_is_from": "the Materials Project"}, {"formula": "Ga2TeSe2", "space_group": "I4_1md", "share_of_atoms": 0.5, "formation_energy_eV_per_atom": -0.6, "structure_is_from": "the Materials Project"}], "energy_above_that_mixture_meV_per_atom": 52}, "notes_on_the_results": {"notes": ["Through its 2 Te, 1 Se and 1 S, Ga1 shares corners with 7 Ga (Ga–Se/S/Te–Ga 94 to 110°). Through its 1 Te, 1 Se and 2 S, Ga2 shares corners with 7 Ga (Ga–Se/S/Te–Ga 104 to 110°).", "The formation energy is relative to α-Ga, trigonal Te, trigonal Se and orthorhombic S₈.", "No moments survive from a start with parallel spins.", "The band gap is direct, at Γ."], "on_the_method": {"known_error": "On compounds with a large volume per atom in our tests, it missed measured formation enthalpies by 0.06 eV per atom and volumes by 1.7% on average. Its competing phases and elements may have used any of our builds. Put on one zero, their energies agreed within 0.13 meV per atom in nine of ten, but about one magnetic run in fifty ended in another state."}}, "run_times": {"relaxation_and_ground_state": ["The learned potential PET-MAD, first guess at the structure, which DFT may not use (10 atoms): 9 s on 4 vCPUs (Intel Xeon).", "r²SCAN+rVV10 single point, 3 runs (10 atoms): from 13 s (3×3×3 k-mesh) to 17 s (144 k-points) on 4 vCPUs, summing to 44 s.", "r²SCAN+rVV10 relaxation (10 atoms, 36 k-points, 7 steps): 9 s on 16 vCPUs (AMD EPYC).", "r²SCAN+rVV10 single point with band energies (10 atoms, 36 k-points, bands at 90 k-points): 12 s on 16 vCPUs (Intel Xeon).", "r²SCAN+rVV10 single point with band energies, 3 runs (10 atoms, 36 k-points): from 11 s (bands at 17 k-points) to 24 s (bands at 23 k-points) on 4 vCPUs, summing to 52 s.", "r²SCAN+rVV10+SOC single point with band energies (10 atoms, 3×3×3 k-mesh, bands at 11 k-points): 19 s on 16 vCPUs (Intel Xeon).", "Together these used 18 vCPU-minutes."]}}